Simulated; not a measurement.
{"formula": "NbVO4", "space_group": "P2_1/c", "property": "magnetic ordering temperature, exchange couplings and magnons", "method": {"name": "r²SCAN+U (U = 1 eV on V) fit to collinear orders' energies, with a classical Monte Carlo", "program": "The DFT code and UppASD 6.0.2", "known_error": "On oxides and fluorides with a U it was mostly too low, and came within a quarter of the measured ordering temperature for 7 of 9 in our first test but only 1 of 11 in a second, where it gave 0.1 to 2 times the measured one, and it was far too high for a ferromagnetic iodide."}, "notes": ["The couplings are from the energies of collinear orders, with the relaxed crystal held. 23 runs were made, in cells of up to 48 atoms. The k-meshes have 18 to 36 points.", "The Curie–Weiss temperature is much rougher than an ordering temperature, and can have the wrong sign where couplings compete.", "A coupling's neighbours are the number of such pairs that an atom of its first site has, on average.", "With the same couplings, quantum spins S would have mean-field and Curie–Weiss temperatures (S + 1)/S times as large as these classical ones.", "With a U the couplings and magnons may still be too strong. Classical spins order too low, which can hide that in the temperature.", "The remaining notes are on the crystal's structure and ground state.", "In our tests on oxides, the gap in r²SCAN with a U missed measured ones by 0.5 eV on average, and was about as often too wide as too narrow.", "r²SCAN+U can choose the wrong magnetic order, or give one to a crystal that really has none."], "caution": "The crystal's structure or ground state is in some doubt; see the notes after the results.", "structure": {"cell": {"a": 7.131, "b": 5.07, "c": 7.421, "beta": 100.64}, "sites": [["Nb", "4e", 0.1799, 0.2453, 0.3552], ["V", "4e", 0.3306, 0.7446, 0.1804], ["O", "4e", 0.0753, 0.5772, 0.1992], ["O", "4e", 0.1924, 0.0814, 0.0771], ["O", "4e", 0.3045, 0.5807, 0.9251], ["O", "4e", 0.4203, 0.0999, 0.8019]], "relaxed_in": "r²SCAN+U (U = 1 eV on V)", "starting_structure": "a calculated one from the Alexandria database"}, "values": {"curie_temperature_K": 63, "mean_field_temperature_K": 118, "curie_weiss_temperature_K": 118, "model_keeps_the_order": true, "magnon_bandwidth_meV": 62, "spin_wave_stiffness_meV_Å2": 41, "exchange_stiffness_pJ_per_m": 0.49, "mean_spins_with_what_they_induce_μB": {"V": 2.0}, "chief_couplings": [{"pair": "V–V", "distance_Å": 3.52, "neighbours": 2, "J_meV": 10.3}, {"pair": "V–V", "distance_Å": 3.71, "neighbours": 2, "J_meV": 4.6}, {"pair": "V–V", "distance_Å": 4.64, "neighbours": 1, "J_meV": 0.23}, {"pair": "V–V", "distance_Å": 4.7, "neighbours": 1, "J_meV": -0.6}, {"pair": "V–V", "distance_Å": 5.07, "neighbours": 2, "J_meV": 0.06}, {"pair": "V–V", "distance_Å": 5.5, "neighbours": 1, "J_meV": -0.19}, {"pair": "V–V", "distance_Å": 5.56, "neighbours": 1, "J_meV": 0.38}, {"pair": "V–V", "distance_Å": 5.61, "neighbours": 2, "J_meV": -0.11}, {"pair": "V–V", "distance_Å": 5.61, "neighbours": 1, "J_meV": -0.06}, {"pair": "V–V", "distance_Å": 6.24, "neighbours": 2, "J_meV": 0.37}, {"pair": "V–V", "distance_Å": 7.13, "neighbours": 2, "J_meV": 0.18}, {"pair": "V–V", "distance_Å": 7.41, "neighbours": 2, "J_meV": -0.09}, {"pair": "V–V", "distance_Å": 7.41, "neighbours": 2, "J_meV": 0.08}]}, "ground_state": {"method": "r²SCAN+U", "program": "dft", "energy_above_hull_meV_per_atom": 7, "magnetic_order": "ferromagnetic"}, "notes_on_the_results": {"notes": ["They are fitted to E = −Σ J e·e over pairs of unit vectors, so a positive J favours parallel spins. There are 14 couplings, out to 7.4 Å, which take in those of longer bonds. Of the couplings, 1 is too small to tell from none, and taken as none. The fit has no separate term for one bond within that reach, at 6.33 Å, so its coupling is either missing or taken in by others. The fit misses the energies by 0.05 meV per spin, where those energies span 31 meV per spin.", "All of one atom's couplings add up to: V +30.5 meV.", "In the model this order is stable against every small turn, so no spiral, canting or other order lies lower.", "The magnons are from linear spin-wave theory without anisotropy. Their stiffness is the geometric mean of three principal values that run from 15 to 73 meV Å².", "The remaining notes are on the crystal's structure and ground state.", "The crystal lies 7 meV per atom above another structure of this formula, one from OQMD in space group C2/m."]}, "run_times": {"this_property": ["r²SCAN+U single point, 3 runs (24 atoms, 36 k-points, spin-polarised): 23 to 42 s each on 4 vCPUs (AMD EPYC), summing to 1.8 min.", "r²SCAN+U single point, 20 runs (spin-polarised): from 15 s (24 atoms, 36 k-points) to 40 s (48 atoms, 24 k-points) on 16 vCPUs (AMD EPYC), summing to 9.0 min.", "UppASD, classical Heisenberg Monte Carlo temperature scan with the model's ground state and spin waves (4 spins and 42 couplings per cell, supercells of some thousands of spins): 28 s on 16 vCPUs (AMD EPYC).", "Together these used 2.6 vCPU-hours."]}}